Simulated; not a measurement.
{"formula": "La3Pd3Zn", "space_group": "Cmcm", "property": "optical response and colour of a metal", "method": {"name": "r²SCAN", "program": "dft", "known_error": "In our tests on 21 metals, its reflectance near 633 nm missed the measured one by 4 percentage points in the median, but by 19 to 28 in copper, TiN and AuAl₂, and in an earlier test by 38 in VN."}, "notes": ["The spectrum is that of independent particles, without local fields or spin–orbit coupling. The free electrons' damping isn't calculated, but taken as 0.1 eV. The transitions between bands are smeared by 0.1 eV, and their lifetimes, which would smooth peaks and dips, are left out.", "A reflectance is a flat surface's at normal incidence, and the colour is that of its mirror reflection in daylight. They and ε are means over polarisations. The film is free-standing and has that mean ε, and the sunlight is AM1.5G. The sphere is far smaller than the wavelength, and a value for a range is a mean over photon energy. The dip is the lowest clear local minimum from 390 to 750 nm, and its place is only rough.", "r²SCAN misplaces the f levels of La, so the transitions from or to them are unreliable.", "The lowest plasmon is taken as the first energy at which ε₁ rises through zero with an ε₂ under 2, or under 5 if that zero is sharp. The strongest peak of energy loss can lie far higher. Over 8 eV ε₁ often grazes zero, so the plasmon can be many eV wide, and another zero could have counted. Its energy hasn't been tested against measurement."], "structure": {"cell": {"a": 4.383, "b": 10.7, "c": 14.214}, "sites": [["La", "4c", 0, 0.0219, 0.25], ["La", "8f", 0, 0.2951, 0.1027], ["Pd", "4c", 0, 0.741, 0.25], ["Pd", "8f", 0, 0.4222, 0.5883], ["Zn", "4a", 0, 0, 0]], "relaxed_in": "r²SCAN", "starting_structure": "a calculated one from the Alexandria database"}, "values": {"unscreened_plasma_energy_of_free_electrons_eV": 2.9, "least_unscreened_plasma_energy_over_polarisations_eV": 2.29, "polarisation_of_plasmon_and_onset": "along a", "lowest_plasmon_eV": 10.84, "interband_onset_eV": null, "reflectance_percent": {"450 nm": 40, "550 nm": 54, "633 nm": 60, "650 nm": 61}, "permittivity_at_633_nm": {"ε1": -6.7, "ε2": 14}, "dip_in_reflectance": {"wavelength_nm": 410, "reflectance_percent": 38}, "interband_ε2": {"0.5 eV": 71, "0.75 eV": 54, "1 eV": 45, "1.25 eV": 34, "1.5 eV": 24, "2 eV": 14, "3 eV": 9.0, "5 eV": 7.2}, "plasmonic_quality_−ε1/ε2_at_633_nm": 0.47, "colour_CIELAB": {"L*": 78, "a*": 1, "b*": 14, "C*": 14}, "sunlight_absorbed_by_an_opaque_piece_percent": 40, "daylight_through_a_10_nm_film_percent": 36, "width_of_hyperbolic_range_eV": 0.0, "absorption_of_a_small_sphere_in_water_um2_per_um3": {"400 to 700 nm": 23, "700 to 1350 nm": 4.9}, "mean_interband_ε2_from_800_to_2500_nm": 43}, "ground_state": {"method": "r²SCAN", "program": "dft", "energy_above_hull_meV_per_atom": 43, "magnetic_order": "none"}, "notes_on_the_results": {"notes": ["The free electrons' plasma energy is 2.90 eV (3.7 along a, 2.3 along b and 2.5 along c). The plasmon is given for light polarised along a, where the crystal conducts best. That polarisation's ε₁ first rises through zero at 2.67 eV, but with an ε₂ of 7.6 that is too damped to count as a plasmon. The lowest zero that is sharp, or has little loss, is the plasmon at 10.84 eV.", "Up to 8 eV, the mean ε₂ of the transitions between bands has a local peak of 11 at 3.9 eV. For light polarised along a, the ε₂ of the transitions between bands is already over 1 at 0.3 eV, the lowest energy that is looked at, so no onset is given. A clear window, in which it stays under 1 just above the plasmon, is looked for only where the plasmon lies under 5 eV.", "At 633 nm, depending on the polarisation, it reflects 60% along a, 57% along b and 63% along c, a contrast of 6 points.", "The absorption of a small sphere of it in water has no strong, clear peak between 0.5 and 5 eV, but rises to 72 μm² per μm³ by 5 eV. The sphere's plasmon needs ε₁ near −3.5 and a small ε₂.", "From 3.25 eV to 3.91 eV, ε₁ is negative for one polarisation and positive for another, and that is the widest of several such stretches. But to count as hyperbolic it has to be larger in size than ε₂ in both, and no such range is 0.05 eV wide. Within that stretch it comes nearest at 3.60 eV, where ε is 1.9 + 11i along a, 2.0 + 12i along b and −1.3 + 10i along c."]}, "run_times": {"this_property": ["r²SCAN single point with independent-particle optics (14 atoms, 225 k-points, 296 bands, k·p interpolation between the k-points): 1.8 min on 16 vCPUs (Intel Xeon)."]}}